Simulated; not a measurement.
{"formula": "TlFe2AuCl8", "space_group": "P-1", "property": "relaxed structure and formation energy", "method": {"name": "r²SCAN+U+rVV10 (U = 2.5 eV on Fe)", "program": "our DFT code", "known_error": "On oxides and halides with a U in our tests, it missed measured formation enthalpies by 0.03 eV per atom and volumes by 2% on average. Its competing phases and elements may have used any of our builds. Put on one zero, their energies agreed within 0.13 meV per atom in nine of ten, but about one magnetic run in fifty ended in another state."}, "notes": ["A learned potential took the relaxation's first steps, and DFT finished it. No distortion of lower symmetry was looked for, except any that an order of spins or orbitals brings, so the crystal may be unstable against one.", "The values with spin–orbit coupling rest on a further run, with no atom moved and the spins started along c. All the others leave it out. In our tests on six compounds, our DFT code and VASP differed by 0.01 eV per atom on average in the coupling's effect on the formation energy.", "The hull is built from a list of measured and predicted phases of these elements, in the same method. Most of those were relaxed by a learned potential and then loosely by DFT, which in a few left the potential's cell as it was.", "The energies of the metals with a U, and of O₂, F₂ and Cl₂, each have a shift that is fitted to measured formation enthalpies.", "A label such as Cl1 counts that element's sites, in the structure's order.", "The formation energy is relative to hcp Tl, Fe's fitted energy, fcc Au and Cl₂'s fitted energy.", "Our list of phases has no other structure of this formula, so none was compared.", "Its gap is called direct or indirect in the zone of the magnetic cell, which is twice as large as the crystal's primitive cell and folds its bands.", "In our tests on five chlorides and bromides, the gap in r²SCAN with a U was up to 1.5 eV too narrow.", "With spin–orbit coupling a gap in r²SCAN+U+rVV10 is usually too narrow, so it needn't be nearer the real one than the gap without.", "r²SCAN+U+rVV10 can choose the wrong magnetic order, or give one to a crystal that really has none."], "structure": {"cell": {"a": 6.524, "b": 6.626, "c": 8.761, "alpha": 75.74, "beta": 87.67, "gamma": 61.82}, "sites": [["Tl", "1a", 0, 0, 0], ["Fe", "2i", 0.3315, 0.4338, 0.7626], ["Au", "1f", 0.5, 0, 0.5], ["Cl", "2i", 0.0404, 0.7934, 0.6914], ["Cl", "2i", 0.2344, 0.2011, 0.6589], ["Cl", "2i", 0.3338, 0.5979, 0.3128], ["Cl", "2i", 0.3537, 0.2982, 0.02]], "relaxed_in": "r²SCAN+U+rVV10 (U = 2.5 eV on Fe)", "before_relaxation": {"source": "a calculated one from the Alexandria database", "space_group": "C2/m", "cell": {"a": 13.44, "b": 6.987, "c": 8.244, "beta": 111.9}, "sites": [["Tl", "2a", 0, 0, 0], ["Fe", "4i", 0.1914, 0, 0.6666], ["Au", "2d", 0, 0.5, 0.5], ["Cl", "4i", 0.1741, 0, 0.3914], ["Cl", "4i", 0.361, 0, 0.8363], ["Cl", "8j", 0.1066, 0.2505, 0.7304]]}}, "values": {"formation_energy_eV_per_atom": -0.897, "energy_above_hull_meV_per_atom": 71, "band_gap_eV": 2.0, "gap_is_direct": false, "least_direct_gap_eV": 2.01, "density_g_per_cm3": 4.1, "volume_Å3_per_atom": 26.86, "magnetic_order": "antiferromagnetic", "kind_of_order_is_decided_in_this_method": true, "net_moment_μB_per_formula_unit": 0.0, "formation_energy_with_spin_orbit_eV_per_atom": -0.874, "band_gap_with_spin_orbit_eV": 1.8, "dimensions_of_bonding": 3, "is_polar": false, "nearest_neighbours_Å": {"Fe–Cl": 2.18, "Au–Cl": 2.29, "Tl–Cl": 3.27}, "neighbours": {"Tl": "10 Cl at 3.27 to 3.74 Å [2 more Cl at 4.06 Å]", "Fe": "4 Cl (2 at 2.18, 1 at 2.20 and 1 at 2.29 Å) [FeCl₄ tetrahedron, angles 105 to 114°]", "Au": "2 Cl at 2.29 Å (180° apart)", "Cl1 and Cl3": "1 Fe at 2.18 Å and 1 Tl at 3.27 to 3.28 Å (Fe–Cl–Tl 98 to 104°)", "Cl2": "1 Au at 2.29 Å, 1 Fe at 2.29 Å (Au–Cl–Fe 114°) and 1 Tl at 3.55 Å", "Cl4": "1 Fe at 2.20 Å and 2 Tl at 3.71 and 3.74 Å"}, "shortest_distances_of_other_pairs_Å": {"Fe–Au": 3.85}, "lowest_mixture_of_other_formulas": [{"formula": "FeCl2", "space_group": "C2/m", "share_of_atoms": 0.5, "formation_energy_eV_per_atom": -1.217, "structure_is_from": "the Materials Project"}, {"formula": "TlAuCl4", "space_group": "C2/c", "share_of_atoms": 0.5, "formation_energy_eV_per_atom": -0.719, "structure_is_from": "the Materials Project"}], "energy_above_that_mixture_meV_per_atom": 71}, "notes_on_the_results": {"notes": ["The crystal's relaxation began in space group C2/m with 12 atoms in the primitive cell, and didn't keep that symmetry.", "Through its 10 Cl, Tl shares edges with 2 Tl and 4 Fe, and corners with 2 Fe. Through its 4 Cl, Fe shares edges with 2 Tl, and a corner with 1 Tl. That count leaves out Au.", "Occupations of the d shells' natural orbitals, out of 1 for each spin, with U = 2.5 eV on Fe: Fe, majority 1.00 × 4, 0.99 and minority 0.26, 0.25, 0.23, 0.13, 0.12."]}, "run_times": {"relaxation_and_ground_state": ["Our DFT code, r²SCAN+U+rVV10 single point, 3 runs (12 atoms): from 23 s (48 k-points, light settings) to 24 s (30 k-points, spin-polarised) on 4 vCPUs (Intel Xeon), summing to 71 s.", "Our DFT code, r²SCAN+U+rVV10 single point, 34 runs (spin-polarised): from 7 s (12 atoms, 48 k-points, light settings) to 26 s (24 atoms, 24 k-points, light settings) on 16 vCPUs, summing to 8.4 min.", "Our DFT code, r²SCAN+U+rVV10 relaxation, 14 runs (spin-polarised): from 18 s (12 atoms, 135 k-points, 2 steps) to 1.8 min (24 atoms, 18 k-points, 22 steps) on 16 vCPUs, summing to 10 min.", "Our DFT code, r²SCAN+U+rVV10 single point with band energies, 4 runs (24 atoms, spin-polarised): from 21 s (12 k-points, bands at 13 k-points) to 1.7 min (72 k-points, bands at 53 k-points) on 16 vCPUs, summing to 4.3 min.", "Our DFT code, r²SCAN+U+rVV10+SOC single point with band energies, 2 runs (24 atoms, 12 k-points): 60 s (with a search for the band edges over many further k-points) and 64 s (bands at 13 k-points) on 16 vCPUs (Intel Xeon).", "Together these used 6.8 vCPU-hours."]}}